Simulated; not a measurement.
{"formula": "Rb2NaLuBr6", "space_group": "Fm-3m", "property": "refractive index and optical absorption", "method": {"name": "r²SCAN+rVV10 by independent particles, moved to HSE06's gap, without excitons, local fields, phonons or spin–orbit coupling", "program": "dft", "known_error": "In our tests on 54 crystals with direct gaps over 1.2 eV, it missed the refractive index measured below the gap by 3% on average, while Abbe numbers were about a quarter too high, and absorption near the edge was often only half the measured."}, "notes": ["The onsets rest on HSE06's gap, which is too narrow in such halides, and leave out excitons, which lower a real edge and so take back part of that error. In our tests on five, that gap lay from 1.5 eV under the measured edge of absorption to 0.3 above it.", "The remaining notes are on the crystal's structure and ground state.", "The gap of a halide in r²SCAN+rVV10 is typically 25 to 35% too narrow, by our tests."], "caution": "Some of these results are doubtful; see the notes after them.", "structure": {"cell": {"a": 11.037}, "sites": [["Rb", "8c", 0.25, 0.25, 0.25], ["Na", "4a", 0, 0, 0], ["Lu", "4b", 0.5, 0.5, 0.5], ["Br", "24e", 0.2546, 0, 0]], "relaxed_in": "r²SCAN+rVV10", "starting_structure": "a calculated one from the Alexandria database"}, "values": {"refractive_index_at_long_wavelengths": 1.75, "electronic_permittivity": 3.06, "refractive_index_at_589_nm": 1.78, "abbe_number": 32, "onset_of_direct_absorption_at_1_per_μm_eV": 5.68, "onset_above_band_gap_eV": 0.27, "onset_of_direct_absorption_at_10_per_μm_eV": 5.87, "direct_absorption_at_589_nm_per_μm": 0, "efficiency_of_an_ideal_solar_cell_0.5_μm_thick_by_direct_absorption_percent": 0.0}, "ground_state": {"method": "r²SCAN+rVV10", "program": "dft", "energy_above_hull_meV_per_atom": 20, "magnetic_order": "none"}, "notes_on_the_results": {"notes": ["Every transition is moved up by 0.55 eV, which makes the least direct gap 5.41 eV, as in HSE06. That is also its band gap.", "The transition across r²SCAN+rVV10's least direct gap, at Γ, is forbidden or nearly so: its Kane energy 2|p|²/m is under 0.01 eV. The first transition at that point whose mean Kane energy is 1 eV or more lies 0.27 eV higher.", "Up to 12 eV, the mean ε₂, smoothed by 0.1 eV, has peaks of 4.9 at 6.2 eV and 5.4 at 8.9 eV.", "Spin–orbit coupling, which is left out, narrows the band gap by 0.10 eV, and may move the onsets by as much.", "The remaining notes are on the crystal's structure and ground state.", "The crystal lies 20 meV per atom above another structure of this formula, one from our own calculations in space group P2_1/c."]}, "run_times": {"this_property": ["HSE06 single point with band energies (10 atoms, 16 k-points, bands at 2 k-points): 7 s on 16 vCPUs (Intel Xeon).", "r²SCAN+rVV10 single point with independent-particle optics (10 atoms, 4×4×4 k-mesh, 110 bands, k·p interpolation between the k-points): 53 s on 4 vCPUs (Intel Xeon).", "r²SCAN+rVV10 single point with independent-particle optics (10 atoms, 4×4×4 k-mesh, 1 k-point for the optics, 37 empty bands): 29 s on 4 vCPUs (Intel Xeon).", "Together these used 7.3 vCPU-minutes."]}}